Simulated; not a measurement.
{"film": "amorphous In–Ga–Zn oxide (In:Ga:Zn = 4:1:1)", "defect": "one added H", "method": "Plane-wave PAW DFT in VASP 6.6.1, with the potentials In_d, Ga_d_GW, Zn, O and H, at 450 eV, in a periodic amorphous cell of about 72 metal atoms, made self-consistent at the one k-point (¼, ¼, ¼). Each run begins with a rough one in PBEsol, which in a charged cell gives a BRMIX warning, as it starts from neutral atoms. Every run is a single point at a structure that r²SCAN relaxed in our DFT code, in a cell that a learned potential had quenched. A defect's structure is a minimum from a search about one site. It needn't be the lowest there, nor its charge the stable one. The cell has one defect for about 100 O, and a uniform background cancels any charge. Its O are matched to the perfect film's by the least movement, which also names any vacant site, and a distance from the defect is from the nearest of that site and its H. r²SCAN and LAK are meta-GGAs, and HSE06 is a screened hybrid. A shift is a core electron's binding energy, as XPS sees it, less its element's mean in the perfect cell. An initial-state shift has no hole, and is that of the depth of r²SCAN's 1s level, for the metals too. A shift with the hole comes from the cost in total energy of taking an electron from one atom's O 1s, In 3d, Ga 2p or Zn 2p shell and out of the cell, while the valence electrons relax, without spin, and the atoms and the other core electrons are held. That cost less the 1s level's depth is set against its mean over eight O, or two atoms of that metal, drawn at random from the perfect cell, and the difference is added to the initial-state shift. A defect's cell is aligned with the perfect one on the levels of the half of the atoms that lie furthest from the defect. The atoms described are any hydroxyl's O, the nearest metal to any H on metal and, where electrons are trapped, the nearby metal or pair of metals whose spheres gain most s electrons in r²SCAN. Beside an H, those must also match the metals that hold the electrons in our DFT code. If that leaves no O or no metal, the most changed one is added, which is that within 4 Å whose 1s level the defect moves most, up or down. In, Ga and Zn count as bonded to O within 2.65, 2.35 and 2.5 Å, and to H within 2.45, 2.2 and 2.25, and H to O within 1.3.", "film's_making": "The film is modelled by 7 cubic, periodic and stoichiometric cells of 174 atoms, with no surface and no hydrogen of their own. A learned potential cooled each from a melt, at 10 K/ps from 1,900 to 700 K, at no pressure. 1 more of this film's cells was dropped for beginning to crystallise. r²SCAN relaxed the cells to zero pressure, though a cube keeps a shear stress of about 1 GPa, and aged them: it put a vacancy (neutral, and +2) or a proton at each O, or a hydride beside each metal atom, relaxed, undid that and relaxed again, and kept any form that was over 0.04 eV lower with no O–O or metal–metal bond. A wider search can still find lower ones. A sputtered or ALD film isn't made so, and its structure may differ.", "known_errors": "An initial-state shift can have the wrong sign beside a defect: in our first 450 or so defects, r²SCAN's hole added 0.4 to 1.0 eV at a hydroxyl, and took 0.3 to 1.0 eV from a metal with trapped electrons, 0.2 ± 0.1 from a hydride's metal and 0.1 ± 0.2 from an O beside a vacancy. Beside a charged defect that was alone, with no free carriers, the shifts would be roughly 0.2 eV higher for each positive charge and lower for each negative one, which can be 100% of them, and that isn't added. The few drawn atoms leave the zero of the shifts with a hole unsure by about 0.04 eV, or 8% of a shift of 0.5 eV. In five defects' cells, a cutoff of 600 eV or four k-points moved r²SCAN's shifts by at most 0.01 eV, or 2% of their mean size. Between gases, such shifts were within about 5% of those of PySCF with all electrons, though each metal had only two or three gases. No larger cell was tried, and no second code has repeated a film.", "lab_check": "Against hydroxyls' measured O 1s shifts in eight crystalline hydroxides and oxyhydroxides, r²SCAN's were 14% (0.16 eV) off on average, mostly too small, which passes our bar of 25%. LAK's and HSE06's were 12% off. In amorphous InGaZnO₄, ZnGa₂O₄ and ZnAl₂O₄, seven separations of O 1s from a metal's line, less the same in that metal's own oxide, were 92% (0.23 eV) off in r²SCAN, which misses that bar, though the sources themselves scatter by 0.1 to 0.3 eV. The shifts of metal–metal bonds in GaSe and InSe had the right sign and were 33% too small, but are too few for a test. No shift at a vacancy or a hydride was checked.", "series": "XPS shifts: added H atoms in amorphous In–Ga–Zn oxide (In:Ga:Zn = 4:1:1)", "cell": {"name": "cell 7, site 169", "atoms_with_no_defect": "In48 Ga12 Zn12 O102", "side_Å": 13.24, "film's_density_g/cm³": 6.37}, "charge": "−1", "hydrogen_is": "H on metal", "atoms_within_4_Å_of_the_defect_or_described_below,_by_their_numbers_in_this_cell,_xyz_in_Å": "H 174: 0.00 0.00 0.00; In 24: -0.23 -0.44 -1.70; Zn 69: 1.43 1.04 0.85; O 87: 2.31 -0.60 0.08; O 94: 0.73 -0.12 2.36; O 149: -2.16 -0.91 -0.95; O 89: -0.01 2.49 0.77; In 20: 1.23 -2.06 1.09; O 150: 0.27 1.69 -2.20; Ga 49: -0.63 2.75 -0.92; O 82: -2.49 0.17 1.95; Ga 52: -0.96 0.09 3.04; O 169: -0.80 -2.74 1.59; In 1: -2.63 -1.76 0.99; O 105: 1.10 -1.56 -2.86; O 151: 0.90 -3.32 -0.60; O 126: -2.43 2.33 -1.03; In 11: -3.56 0.64 -0.44; O 139: -1.17 -0.26 -3.64; Zn 61: 2.18 2.14 -2.35; O 147: 2.93 2.14 1.37", "about_this_form": ["This form came from a search for H on metal, which usually isn't the lowest at this charge: in r²SCAN a hydroxyl beside a metal–metal bond is often lower."], "atoms": [{"line": "O 1s of atom 87", "is": "the most changed O within 4 Å", "neighbours_(and_how_many_O_each_metal_has)": "Zn at 2.02 Å (4 O), In at 2.08 Å (5 O), In at 2.09 Å (6 O)", "from_the_defect_Å": 2.38, "in_the_perfect_film": "Zn at 1.93 Å (4 O), In at 2.07 Å (5 O), In at 2.12 Å (6 O)", "moved_from_there_Å": 1.03, "initial-state_shift_in_r²SCAN_eV": -0.63, "of_which_the_change_from_the_perfect_film_eV": -0.3, "shift_with_the_hole_eV": {"r²SCAN": -0.73, "LAK": -0.76, "HSE06": -0.78}}, {"line": "In 3d of atom 24", "is": "the nearest metal to an H on metal", "neighbours": "O at 2.09, 2.11, 2.16 and 2.25 Å; H at 1.77 Å; nearest metal In at 3.21 Å", "from_the_defect_Å": 1.77, "in_the_perfect_film": "O at 2.05, 2.07, 2.11, 2.18 and 2.23 Å; nearest metal In at 3.21 Å", "moved_from_there_Å": 0.18, "initial-state_shift_in_r²SCAN_eV": 0.39, "of_which_the_change_from_the_perfect_film_eV": 0.38, "shift_with_the_hole_eV": {"r²SCAN": 0.21, "LAK": 0.18, "HSE06": 0.21}}], "other_atoms_within_4_Å": {"columns": "the atom (and its neighbours), its distance from the defect in Å, its initial-state shift in r²SCAN, and the change in that from the perfect film, in eV", "rows": ["Zn 69 (4 O and 1 H, was 4 O) 1.96 0.06 0.36", "O 94 (In2GaZn) 2.48 0.24 0.25", "O 149 (In4) 2.53 0.16 -0.02", "O 89 (InGaZn) 2.60 0.04 -0.06", "In 20 (5 O, was 6 O) 2.64 0.02 0.24", "O 150 (In2GaZn) 2.79 0.72 -0.04", "Ga 49 (4 O) 2.97 0.03 0.04", "O 82 (InGa2, was In2Ga2) 3.17 0.62 0.05", "Ga 52 (4 O) 3.19 -0.03 0.10", "O 169 (In4) 3.26 0.33 0.24", "In 1 (6 O) 3.32 -0.03 0.11", "O 105 (In2GaZn) 3.44 0.13 0.12", "O 151 (In2Zn) 3.49 -0.11 0.25", "O 126 (In2Ga) 3.52 0.17 -0.04", "In 11 (5 O, was 6 O) 3.64 0.20 -0.11", "O 139 (In4) 3.83 -0.06 0.10", "Zn 61 (4 O) 3.85 0.30 -0.04", "O 147 (InGaZn2) 3.88 -0.17 -0.11"]}, "initial-state_shifts_in_r²SCAN_of_the_cell's_102_O": {"mean_change_from_the_perfect_film_of_the_12_within_4_Å_eV": 0.04, "greatest_eV": {"here": 0.9, "at_the_same_sites_in_the_perfect_film": 0.93}, "number_over_+0.8_eV": {"here": 1, "at_the_same_sites_in_the_perfect_film": 1}}, "rough_addition_to_the_shifts_beside_the_defect_if_it_were_alone,_with_no_background_or_free_carriers,_as_a_point_charge_in_the_film's_calculated_static_permittivity_eV": -0.18, "mean_seconds_for_one_hole_on_16_vCPUs,_with_the_last_two_starting_from_r²SCAN's_orbitals": {"the start in PBEsol": 270, "r²SCAN": 470, "LAK": 606, "HSE06": 2609}, "run_times": ["r²SCAN ground state, with core levels and field gradients, in VASP, 2 runs (174 to 175 atoms): 529 to 637 s each on 16 vCPUs (Intel Xeon).", "single points with a core hole in r²SCAN, then LAK, then HSE06, in VASP, 2 runs (175 atoms): 3,513 to 4,401 s each on 16 vCPUs (AMD EPYC, Intel Xeon).", "LAK ground state, with core levels and field gradients, in VASP (175 atoms): 864 s on 16 vCPUs (AMD EPYC).", "HSE06 ground state, with core levels and field gradients, in VASP (175 atoms): 3,141 s on 16 vCPUs (AMD EPYC)."]}